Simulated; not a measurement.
{"formula": "AgGaTe3", "space_group": "C2/c", "property": "relaxed structure and formation energy", "method": {"name": "r²SCAN+rVV10", "program": "dft"}, "notes": ["A learned potential took the relaxation's first steps, and DFT finished it. No distortion of lower symmetry was looked for, except any that an order of spins or orbitals brings, so the crystal may be unstable against one.", "The values with spin–orbit coupling rest on a further run, with no atom moved. All the others leave it out.", "The hull is built from a list of measured and predicted phases of these elements, in the same method. Most of those were relaxed by a learned potential and then loosely by DFT, which in a few left the potential's cell as it was.", "In our tests the cohesive energies of 22 transition metals missed by 0.4 eV per atom on average, and a compound carries its elements' errors in proportion.", "A label such as Ga1 counts that element's sites, in the structure's order.", "The formation energy is relative to fcc Ag, α-Ga and trigonal Te.", "Our list of phases has no other structure of this formula, so none was compared.", "r²SCAN+rVV10 puts Cu's and Ag's filled d levels too high, so such a compound's gap is typically 0.6 to 1.1 eV too narrow, and can close."], "caution": "Some of these results are doubtful; see the notes after them.", "structure": {"cell": {"a": 11.852, "b": 13.356, "c": 7.411, "beta": 103.7}, "sites": [["Ag", "8f", 0.1329, 0.1535, 0.2988], ["Ga", "4e", 0, 0.498, 0.25], ["Ga", "4e", 0, 0.8349, 0.25], ["Te", "8f", 0.1149, 0.2853, 0.5688], ["Te", "8f", 0.1212, 0.3885, 0.0395], ["Te", "8f", 0.1368, 0.0461, 0.9883]], "relaxed_in": "r²SCAN+rVV10", "before_relaxation": {"source": "a calculated one from the Alexandria database", "space_group": "C2/c", "cell": {"a": 11.971, "b": 13.652, "c": 7.472, "beta": 102.33}, "sites": [["Ag", "8f", 0.1366, 0.1492, 0.3058], ["Ga", "4e", 0, 0.4963, 0.25], ["Ga", "4e", 0, 0.8336, 0.25], ["Te", "8f", 0.1147, 0.2863, 0.565], ["Te", "8f", 0.1191, 0.3874, 0.0331], ["Te", "8f", 0.1364, 0.0487, 0.9866]]}}, "values": {"formation_energy_eV_per_atom": -0.153, "energy_above_hull_meV_per_atom": 88, "cohesive_energy_eV_per_atom": 2.9, "band_gap_eV": 0.11, "gap_is_direct": false, "least_direct_gap_eV": 0.3, "density_g_per_cm3": 6.53, "volume_Å3_per_atom": 28.49, "magnetic_order": "none", "formation_energy_with_spin_orbit_eV_per_atom": -0.147, "band_gap_with_spin_orbit_eV": 0.12, "least_direct_gap_with_spin_orbit_eV": 0.3, "dimensions_of_bonding": 3, "is_polar": false, "nearest_neighbours_Å": {"Ga–Te": 2.63, "Ag–Te": 2.71}, "neighbours": {"Ag": "5 Te (4 at 2.71 to 3.03 and 1 at 3.67 Å) and 1 Ag at 3.06 Å [1 more Te at 3.92 Å]", "Ga1": "4 Te (2 at 2.74 and 2 at 2.77 Å) [GaTe₄ tetrahedron, angles 96 to 119°]", "Ga2": "4 Te (2 at 2.63 and 2 at 2.66 Å) [GaTe₄ tetrahedron, angles 106 to 113°]", "Te1": "1 Ga at 2.66 Å, 2 Ag at 2.71 and 3.03 Å and 1 Te at 3.05 Å", "Te2": "2 Ga at 2.74 and 2.77 Å, 2 Te at 3.05 Å and 1 Ag at 3.67 Å", "Te3": "1 Ga at 2.63 Å, 2 Ag at 2.72 and 3.01 Å and 1 Te at 3.05 Å"}, "shortest_distances_of_other_pairs_Å": {"Ga–Ga": 3.71}, "lowest_mixture_of_other_formulas": [{"formula": "AgGaTe2", "space_group": "I-42d", "share_of_atoms": 0.8, "formation_energy_eV_per_atom": -0.301, "structure_is_from": "the Materials Project"}, {"formula": "Te", "share_of_atoms": 0.2}], "energy_above_that_mixture_meV_per_atom": 88}, "notes_on_the_results": {"notes": ["With a gap as narrow as this crystal's, r²SCAN+rVV10 can put the wrong valley lowest, as it does in Ge.", "Through its 5 Te, Ag shares an edge with 1 Ag, and corners with 2 Ag (Ag–Te–Ag 149°) and 6 Ga. Through its 4 Te, Ga1 shares edges with 2 Ga, and corners with 4 Ag. Through its 4 Te, Ga2 shares corners with 8 Ag.", "No moments survive from a start with parallel spins.", "The band gap is indirect, from the zone-boundary point k = (0, 1, 0) to a point near k = (1, 0, −0.44). The least direct gap lies at Γ. Here k is in the reciprocal axes of the conventional cell.", "Spin–orbit coupling changes the gap by at most a third, and on average narrows the direct gaps by under a third of the least one, so the bands are taken not to be inverted by it. Its band edges weren't searched for again with spin–orbit coupling, so its gap with that may be too wide."], "on_the_method": {"known_error": "On compounds with a large volume per atom in our tests, it missed measured formation enthalpies by 0.06 eV per atom and volumes by 1.7% on average. Its competing phases and elements may have used any of our builds. Put on one zero, their energies agreed within 0.13 meV per atom in nine of ten, but about one magnetic run in fifty ended in another state."}}, "run_times": {"relaxation_and_ground_state": ["The learned potential PET-MAD, first guess at the structure, which DFT may not use (20 atoms): 11 s on 4 vCPUs (AMD EPYC).", "r²SCAN+rVV10 single point, 4 runs (20 atoms): from 19 s (24 k-points, spin-polarised, light settings) to 28 s (96 k-points) on 16 vCPUs (Intel Xeon), summing to 94 s.", "r²SCAN+rVV10 single point, 2 runs (20 atoms, 24 k-points): 17 s (light settings) and 24 s on 4 vCPUs (Intel Xeon).", "r²SCAN+rVV10 relaxation (20 atoms, 36 k-points, 7 steps): 35 s on 16 vCPUs (Intel Xeon).", "r²SCAN+rVV10 single point with band energies, 3 runs (20 atoms, 48 k-points): from 50 s (bands at 57 k-points) to 54 s (bands at 96 k-points) on 16 vCPUs (Intel Xeon), summing to 2.6 min.", "r²SCAN+rVV10+SOC single point with band energies (20 atoms, 24 k-points, bands at 13 k-points): 56 s on 16 vCPUs (Intel Xeon).", "Together these used 95 vCPU-minutes."]}}